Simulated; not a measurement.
{"formula": "GdIr2", "space_group": "Fd-3m", "property": "relaxed structure and formation energy", "method": {"name": "r²SCAN", "program": "our DFT code", "known_error": "On alloys and other crystals with few anions or none in our tests, it missed measured formation enthalpies by 0.05 eV per atom and volumes by 1.5% on average. Its competing phases and elements may have used any of our builds. Put on one zero, their energies agreed within 0.13 meV per atom in nine of ten, but about one magnetic run in fifty ended in another state."}, "notes": ["A learned potential took the relaxation's first steps, and DFT finished it. No distortion of lower symmetry was looked for, except any that an order of spins or orbitals brings, so the crystal may be unstable against one.", "The values with spin–orbit coupling rest on a further run, with no atom moved and the spins started along c. All the others leave it out. In our tests on six compounds, our DFT code and VASP differed by 0.01 eV per atom on average in the coupling's effect on the formation energy.", "The hull is built from a list of measured and predicted phases of these elements, in the same method. Most of those were relaxed by a learned potential and then loosely by DFT, which in a few left the potential's cell as it was.", "In our tests the cohesive energies of 22 transition metals missed by 0.4 eV per atom on average, and a compound carries its elements' errors in proportion.", "The states at the Fermi level are averaged over about 0.1 eV.", "The formation energy is relative to ferromagnetic hcp Gd and fcc Ir.", "Our list of phases has no other structure of this formula, so none was compared.", "r²SCAN can choose the wrong magnetic order in a metal."], "caution": "Some of these results are doubtful; see the notes after them.", "values": {"formation_energy_eV_per_atom": -0.828, "energy_above_hull_meV_per_atom": 0, "cohesive_energy_eV_per_atom": 6.92, "band_gap_eV": 0.0, "states_at_fermi_level_per_eV_per_atom": 0.45, "unenhanced_sommerfeld_coefficient_mJ_per_K2_per_mol_of_atoms": 1.06, "density_g_per_cm3": 16.62, "volume_Å3_per_atom": 18.04, "magnetic_order": "ferromagnetic", "kind_of_order_is_decided_in_this_method": true, "net_moment_μB_per_formula_unit": 7.05, "formation_energy_with_spin_orbit_eV_per_atom": -0.838, "band_gap_with_spin_orbit_eV": 0.0, "states_at_fermi_level_with_spin_orbit_per_eV_per_atom": 0.67, "dimensions_of_bonding": 3, "is_polar": false, "nearest_neighbours_Å": {"Ir–Ir": 2.67, "Gd–Ir": 3.14}, "neighbours": {"Gd": "12 Ir at 3.14 Å and 4 Gd at 3.28 Å", "Ir": "6 Ir at 2.67 Å and 6 Gd at 3.14 Å [icosahedron]"}, "lowest_mixture_of_other_formulas": [{"formula": "GdIr3", "space_group": "R-3m", "share_of_atoms": 0.667, "formation_energy_eV_per_atom": -0.604, "structure_is_from": "the Materials Project"}, {"formula": "GdIr", "space_group": "Pm-3m", "share_of_atoms": 0.333, "formation_energy_eV_per_atom": -0.765, "structure_is_by_analogy": true}], "energy_above_that_mixture_meV_per_atom": -170}, "measured": ["Measured at an unlisted temperature: a = 7.550 Å (Compton and Matthias, Acta Crystallographica 12, 651, 1959; COD 2310173). The relaxed volume is 0.6% larger.", "The measured enthalpy of formation is −0.71 ± 0.023 eV per atom, by direct synthesis calorimetry, taken here to be of the form with space group Fd-3m (Guo and Kleppa, Journal of Alloys and Compounds, 1995).", "The measured net moment is about 7 μB per formula unit, by magnetic measurements (Tari et al., Journal of the Less-Common Metals, 1981).", "The measured hyperfine field of its Ir atoms is 19 T, by Mössbauer spectroscopy (quoted by Coffey et al., arXiv:0910.2669, 2009).", "A measured enthalpy of formation is usually for about 298 K, and from the elements in their standard states. It includes zero-point motion and the heat that the compound and its elements take up from 0 K, which a calculated formation energy leaves out.", "A measured moment includes the orbital part, which a calculation without spin–orbit coupling leaves out.", "Measured: formation enthalpy -210 kJ/mol (powder, direct synthesis calorimetry).", "Measured: net moment 2.33 μB/atom (roughly, by magnetic measurements).", "Measured: volume 17.93 Å³/atom (diffraction)."], "structure": {"origin_choice": 2, "cell": {"a": 7.565}, "sites": [["Gd", "8a", 0.125, 0.125, 0.125], ["Ir", "16d", 0.5, 0.5, 0.5]], "relaxed_in": "r²SCAN", "before_relaxation": {"source": "a measured one from the Crystallography Open Database", "space_group": "Fd-3m", "origin_choice": 2, "cell": {"a": 7.55}, "sites": [["Gd", "8a", 0.125, 0.125, 0.125], ["Ir", "16d", 0.5, 0.5, 0.5]]}}, "notes_on_the_results": {"notes": ["The relaxed crystal is itself among the listed phases, and the Materials Project or the COD lists a sample in its space group.", "Spin–orbit coupling's change in the states at the Fermi level is so large that it may come from a sharp peak in the density of states, and is then unreliable."]}, "run_times": {"relaxation_and_ground_state": ["Our DFT code, r²SCAN single point, 8 runs (spin-polarised): from 9 s (6 atoms, 5×5×5 k-mesh) to 47 s (12 atoms, 256 k-points, light settings) on 4 vCPUs (AMD EPYC), summing to 3.1 min.", "Our DFT code, r²SCAN single point, 3 runs (spin-polarised): from 13 s (12 atoms, 216 k-points, light settings) to 85 s (24 atoms, 108 k-points, light settings) on 16 vCPUs, summing to 1.9 min.", "Our DFT code, r²SCAN relaxation (6 atoms, 7×7×7 k-mesh, spin-polarised, 4 steps): 15 s on 4 vCPUs (AMD EPYC).", "Our DFT code, r²SCAN single point with band energies (6 atoms, 1,024 k-points, bands at 72 k-points, spin-polarised): 34 s on 4 vCPUs (Intel Xeon).", "Our DFT code, r²SCAN single point with density of states (6 atoms, 6×6×6 k-mesh, 12×12×12 k-mesh for the density of states, spin-polarised): 13 s on 4 vCPUs (Intel Xeon).", "Our DFT code, r²SCAN+SOC single point with density of states (6 atoms, 6×6×6 k-mesh, 12×12×12 k-mesh for the density of states): 50 s on 16 vCPUs (AMD EPYC).", "Together these used 60 vCPU-minutes."]}}